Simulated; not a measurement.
{"formula": "Sr6ScAl(BO3)6", "space_group": "R-3", "property": "point defect", "of": {"defect": "La on Sr's site"}, "method": {"name": "r²SCAN supercell at one k-point, searched from several starting structures in PBEsol, corrected for its size, and set against HSE06's band edges", "program": "VASP 6.6.1, with our DFT code for the band edges and the permittivity, and pydefect 0.10.1 for the correction"}, "notes": ["Charges from +1 to −3 were calculated, in a supercell of 128 atoms whose images lie 12.0 Å apart. There, at one mean-value k-point, away from Γ, VASP relaxed 19 defect structures with PBEsol, and then, with r²SCAN, the best at each charge that the defect held. A relaxation stops, often at its first step in the second functional, once it is predicted to gain under 4 meV more in the first or 8 meV in the second, and that gain is counted. One that runs out of steps may have up to 50 meV left. The size correction (after Kumagai and Oba) uses a static permittivity of 9.9 to 10.5 by axis.", "Where La has a partly filled d or f shell, its levels are less sure, since r²SCAN misplaces such a shell.", "The remaining notes are on the crystal's structure and ground state.", "The gap in r²SCAN is typically 20 to 30% too narrow, by our tests."], "structure": {"cell": {"a": 12.04, "c": 9.002}, "sites": [["Sr", "18f", 0.0401, 0.4727, 0.305], ["Sc", "3a", 0, 0, 0], ["Al", "3b", 0, 0, 0.5], ["B", "18f", 0.056, 0.1864, 0.2388], ["O", "18f", 0.0108, 0.2643, 0.1914], ["O", "18f", 0.0279, 0.8754, 0.1428], ["O", "18f", 0.0439, 0.1501, 0.3862]], "relaxed_in": "r²SCAN", "starting_structure": "a calculated one from the Materials Cloud three-dimensional crystals database, as copied in the data set Massive Atomic Diversity"}, "values": {"host_band_gap_eV": 6.89, "stable_charges": [1, 0, -1, -3], "further_charges_may_be_stable": true, "transition_levels": [{"charges": "+1/0", "above_valence_band_eV": 5.71, "below_conduction_band_eV": 1.18}, {"charges": "0/-1", "above_valence_band_eV": 5.84, "below_conduction_band_eV": 1.05}, {"charges": "-1/-3", "above_valence_band_eV": 6.45, "below_conduction_band_eV": 0.44}], "formation_energy_with_fermi_level_at_valence_band_top_eV": {"+1": -3.81, "0": 1.9, "-1": 7.74, "-2": 14.2, "-3": 20.64}, "formation_energy_with_fermi_level_in_mid_gap_eV": -0.37, "growth_for_these_energies": {"favours_the_defect": "most", "chemical_potentials_from_elements_at_0_K_eV": {"La": -2.78, "Sr": -2.09}, "in_equilibrium_with": ["solid Sr₃Sc(BO₃)₃ from the Materials Project", "solid Sc₂O₃ from the Materials Project", "solid LaAlO₃ from the Materials Project", "solid LaBO₃ from the Materials Project", "solid Sr₃LaB₂₄ (structure by analogy)"]}, "unpaired_electrons": {"+1": 0, "0": 1, "-1": 0, "-3": 0}, "capture_of_a_carrier": {"charge_before": 0, "captures": "hole", "zero_phonon_line_eV": 5.71, "relaxation_energy_eV": 1.74, "mean_phonon_energy_meV": 89, "huang_rhys_factor": 19.5, "classical_barrier_to_nonradiative_capture_eV": 2.25, "emission_peak_if_radiative_eV": 3.97, "emission_width_at_300_K_eV": 0.96}}, "ground_state": {"method": "r²SCAN", "program": "our DFT code", "energy_above_hull_meV_per_atom": 0, "magnetic_order": "none"}, "notes_on_the_results": {"notes": ["Aligned by the mean electrostatic potential, HSE06's valence-band top lies 0.85 eV below r²SCAN's, and its conduction-band bottom 0.62 eV above r²SCAN's, whose gap is 5.41 eV with the supercell's settings. Unless it is said below, a deep level stays put while those edges move, so its depth changes by that edge's shift.", "The level (−1/−3) takes more than one electron at once, but there the charge −2 lies 0.01 eV higher, so near that a negative U isn't shown.", "At a charge of +1, it has 9 O at 2.49 to 2.74 Å and 3 B at 2.85 to 3.02 Å, where Sr had 9 O at 2.52 to 2.78 Å and 3 B at 2.87 to 3.02 Å. At a charge of 0, with one unpaired electron and 60% of the atoms' spin on one La and one B, it has 9 O at 2.50 to 2.89 Å and 3 B at 2.73 to 3.02 Å, where Sr had 9 O at 2.52 to 2.78 Å and 3 B at 2.87 to 3.02 Å. At a charge of −1, it has 8 O at 2.39 to 2.84 Å and 3 B at 2.65 to 3.08 Å, where Sr had 9 O at 2.52 to 2.78 Å and 3 B at 2.87 to 3.02 Å (of which 1 O is now 3.01 Å away), and lies 0.3 Å off the site. At a charge of −3, it has 7 O at 2.37 to 2.83 Å and 3 B at 2.78 to 3.00 Å, where Sr had 9 O at 2.52 to 2.78 Å and 3 B at 2.87 to 3.02 Å (of which 2 O are now 2.95 to 3.08 Å away), and lies 0.3 Å off the site.", "At a charge of 0 the defect can capture a hole from the valence-band top, which frees 5.71 eV. The atoms then move, by 2.9 amu^½ Å in mass-weighted distance, and give 1.74 eV to phonons, so the emission peaks at 3.97 eV. Of that relaxation, 0.37 eV is the correction for the cell's size, mostly for the ions' polarisation beyond it. The motion and its forces are only those within the cell. By the forces that set off that motion, the phonons' mean energy is 89 meV, and so the Huang–Rhys factor is 20. That makes the band 0.93 eV wide at half its height in the cold, and 0.96 eV at 300 K. The two states' parabolas cross 2.3 eV up, which is the classical barrier to capture without light. Any error in HSE06's gap passes into these energies. Stiff modes rule the phonons' mean energy, so the Huang–Rhys factor is a lower bound. The hole is taken from its band's edge, though by this method it first traps itself in this crystal, by 0.92 eV, which would lower the zero-phonon line by as much. In our tests in GaN, this method's emission peaks were 0.15 to 0.9 eV too low.", "O₂ is taken as no richer than at 1000 K and 1 bar, and all else is at 0 K. With the Fermi level less than 3.81 eV above the valence-band top, or less than 0.01 eV below the conduction-band bottom, its energy is below zero, so it would form until it had pushed the Fermi level back.", "The level (−1/−3) lies inside r²SCAN's own conduction band, and would leave the gap if it moved with that edge to HSE06's. By this method, the last electron at a charge of −1 and −3 is bound hardly more deeply, if at all, than one that traps itself in the perfect crystal, which gains 1.24 eV with its self-interaction avoided. So it may belong or pass to the host, and those charges may not be stable. The charge 0 is stable by only 0.07 eV, which is within this method's error, so it may not be stable at all. This La has its usual valence at a charge of +1, so at −3 the last electrons may be trapped on the host's atoms beside it. Only the nearest neighbours are listed, so longer bonds may be left out. HSE06 often makes so wide a gap too narrow, by a few tenths of an eV or, in the widest, by over 2 eV, so levels may lie further from one edge or both than is given, and one just inside the true gap may be missed. The edges' error also passes into the formation energies of charged states, and of those with a shallow or localised carrier."], "on_the_method": {"known_error": "Twenty donors' levels were 0.15 eV from measured ones on average, but the seven deeper than 0.1 eV were 0.4 off and the worst 1.4; formation energies were 0.5 eV off for Schottky and Frenkel pairs, nearly all in halides, and a like calculation of neutral oxygen vacancies was 0.8 eV off."}}, "run_times": {"this_property": ["Our DFT code, r²SCAN single point (32 atoms, 3×3×3 k-mesh): 7 s on 4 vCPUs (Intel Xeon 6975P-C).", "Our DFT code, HSE06 single point with band energies (32 atoms, 3×3×3 k-mesh, bands at 4 k-points): 2.0 min on 16 vCPUs (AMD EPYC).", "Our DFT code, r²SCAN single point with band energies (32 atoms, 4×4×4 k-mesh, bands at 4 k-points): 4 s on 16 vCPUs (AMD EPYC).", "Our DFT code, r²SCAN DFPT Γ-point phonons, permittivity and Born charges with their ground state (32 atoms, 3×3×3 k-mesh, further k-points of its own for the field's response): 55 s on 16 vCPUs (AMD EPYC).", "pydefect, finite-size charge corrections, 22 runs: 2 to 3 s each on 4 vCPUs, summing to 56 s.", "Its runs, timed or not, include those on the perfect crystal, and any on an element, but not those behind its hull of competing phases."]}}